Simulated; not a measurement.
{"material": "amorphous LaAlO₃", "defect": "P in place of O", "method": "These results are calculated by density functional theory, in the hybrid HSE06 unless a key names another functional. The film is modelled by 6 periodic cells, with no surface, which were chosen from 8 for a low energy and a wide gap. First the learned potential PET-MAD-S 1.6 quenched them from the melt at about 60 K/ps, with springs to keep hot anions from pairing. r²SCAN then aged each by keeping whichever of over 100 local disturbances lowered it, and r²SCAN+rVV10 relaxed it to zero stress. Plain r²SCAN then relaxed its atoms once more. Each site is a random O atom of a cell. The film only relaxes about the defect, and isn't melted or annealed with it, so an impurity that was there during growth may be bonded otherwise. Our plane-wave PAW DFT code relaxed each charge at fixed volume and spin, first in r²SCAN (500 eV) from distorted starts and from the neighbouring charges' structures, and then in HSE06 (450 eV) from the best of those, at the k-point (¼, ¼, ¼), with Γ too for the band edges. Spin–orbit coupling and zero-point motion are left out. Charged cells have Kumagai and Oba's correction, and vertical levels that of Gake et al., both in our own code, with the film's dielectric constants from perturbation theory in r²SCAN, at Γ in one to three of its cells.", "known_error": "In our tests, mostly on vacancies, H and main-group guests in oxides and nitrides, a site's thermodynamic level in HSE06 moved by 0.05 eV in VASP at the same structures (root mean square), by 0.2 in a cell four times as large, and by 0.2 with 60% more starts, which moved a mean of six sites by 0.1. Most hardly moved, and a few by 1 eV or more. Those starts moved HSE06's vertical levels by 0.4 eV, and formation energies in both HSE06 and r²SCAN by 0.2, apart from two sites in Si₃N₄. Where we compared them, HSE06's gaps of such cells lay from about 1.5 eV under measured ones (SiO₂ and AlN) to about 1 over (Nb₂O₅), so whether a level near an edge is in a real film's gap isn't settled.", "check_against_measurements": "In HSE06, eleven vertical levels in amorphous oxides were 0.9 eV from measured absorption, photoemission and detrapping energies (root mean square), which misses our bar of 0.6, though an absorption also has the attraction that these leave out. The error in a change was 1.2 eV, against 2.1 for predicting none. HSE06's thermodynamic levels in two silicate glasses failed against redox potentials in melts: under 80% of pairs were in order, and changes were worse than predicting none. A melt compensates each charge and these cells don't, and the errors follow the defect's charge, by about 1 eV for each unit.", "definitions": "A level is the Fermi level at which two relaxed charges are equal in energy, whatever barrier lies between them. A vertical level keeps the atoms of its first charge, and has no attraction between electron and hole. Each method's edges are its own highest filled and lowest empty levels of the same cell with nothing added. They can be tail states, and they and the film's own traps can lie on the miscoordinated atoms that a fast quench leaves. U is the level at which a charge gains an electron less that at which it loses one. It is given only at sites where every carrier is on or beside the defect, so its mean needn't be the difference of the mean levels. A carrier counts as spread if under about half of it lies in a sphere of 15 atoms' volume. So small a cell can't hold a shallow, hydrogen-like state. A state with no unpaired electron is spin-restricted. Each method has its own state of each charge, which is the lowest that it found, except that one with a spread carrier has to be 0.7 eV lower to count, and one with a carrier trapped elsewhere 0.5 eV. Charges that weren't tried can be lower, as the film itself can trap further carriers. A bond is any contact within 0.45 Å of the covalent radii's sum that no third atom bridges at over 80°. Formation energies have the Fermi level at the method's own valence edge, and exchange atoms with black P and O₂ molecules. They leave out what the glass itself gained, where undoing the defect shows a gain. An atom's spin or share is that in its Voronoi cell.", "charges_tried": ["+1", "0", "−1"], "site": "6 of 6", "place_angstrom": [10.61, 8.47, 3.05], "bonds_of_the_O_that_was_there_in_r2scan": "Al at 1.76, La at 2.46, La at 2.48, La at 2.54 Å", "the_host_cells_atoms_by_number_of_bonds_in_r2scan": {"Al": {"4": 16, "5": 5}, "La": {"6": 9, "7": 7, "8": 5}, "O": {"3": 21, "4": 41, "5": 1}}, "structure_before_relaxing_made_from_the_r2scan_host": {"lattice_angstrom": [[11.279, -0.109, -0.594], [-0.114, 11.239, 0.121], [-0.589, 0.108, 11.997]], "positions_angstrom": {"Al1": [9.94, 8.57, 10.46], "Al2": [1.31, 3.86, 5.98], "Al3": [10.45, 3.43, 3.3], "Al4": [5.85, 9.24, 1.19], "Al5": [0.14, 8.69, 5.21], "Al6": [9.59, 3.07, 6.33], "Al7": [3.1, 6.09, 8.29], "Al8": [7.46, 5.96, 12.18], "Al9": [9.51, 1.26, 1.74], "Al10": [6.97, 2.63, 9.95], "Al11": [7.73, 1.95, 4.01], "Al12": [1.02, 6.56, 10.64], "Al13": [4.09, 8.03, -1.28], "Al14": [3.2, 5.83, 5.51], "Al15": [5.57, 4.39, 4.13], "Al16": [6.9, 6.48, 2.33], "Al17": [8.65, 10.23, 0.07], "Al18": [3.39, 0.26, 1.31], "Al19": [0.38, 6.06, 7.49], "Al20": [2.9, 1.43, 7.67], "Al21": [5.07, 5.32, 10.15], "La22": [3.29, 6.24, 1.86], "La23": [3.0, 9.24, 7.44], "La24": [2.47, 3.36, 10.62], "La25": [6.49, 8.39, 9.4], "La26": [5.67, 3.47, 7.23], "La27": [9.36, 8.52, 7.25], "La28": [5.06, 0.09, 10.19], "La29": [9.08, 5.77, 5.07], "La30": [-0.38, 6.76, 2.0], "La31": [3.41, 9.26, 3.7], "La32": [6.19, -0.03, 6.46], "La33": [8.96, 0.56, 8.91], "La34": [5.91, 2.95, 1.12], "La35": [8.55, 9.72, 3.63], "La36": [10.47, 3.39, 11.4], "La37": [0.28, 0.66, 5.88], "La38": [0.44, 10.24, 2.09], "La39": [1.14, 11.13, 10.22], "La40": [2.35, 2.95, 2.93], "La41": [5.87, 7.34, 5.69], "La42": [8.49, 5.42, 9.06], "O43": [10.05, 6.24, 7.57], "O44": [7.8, 10.11, 7.71], "O45": [4.28, 4.52, 11.52], "O46": [10.02, 9.05, 0.05], "O47": [1.57, 4.68, 1.62], "O48": [5.45, 8.87, -0.49], "O49": [0.56, 2.77, 4.67], "O50": [4.42, 1.54, 6.82], "O51": [6.34, 4.17, 9.41], "O52": [10.55, 2.68, 1.72], "O53": [10.29, 0.15, 2.89], "O54": [5.69, 7.78, 2.22], "O55": [6.78, 5.72, 3.92], "O56": [6.08, 1.93, 11.24], "O57": [4.24, 6.98, 9.54], "O58": [7.68, 0.33, 4.65], "O59": [6.68, 1.51, 8.58], "O60": [2.32, 4.55, 4.65], "O61": [10.34, 9.75, 5.46], "O62": [2.46, 0.36, 2.83], "O63": [4.8, 9.48, 5.58], "O64": [2.11, 10.65, 0.44], "O65": [2.74, 9.44, 9.84], "O66": [7.03, 6.85, 7.61], "O67": [8.15, 7.94, 5.11], "O68": [3.2, 1.43, 9.42], "O69": [1.76, 11.21, 7.68], "O70": [3.74, 1.91, 0.81], "O71": [6.9, 5.05, 1.28], "O72": [7.93, 1.84, 2.27], "O73": [5.0, 10.03, 8.38], "O74": [-0.17, 7.5, 11.46], "O75": [1.76, 8.05, 2.31], "O76": [3.71, 7.02, 6.89], "O77": [9.73, 0.44, 0.22], "O78": [6.35, 2.88, 4.53], "O79": [10.95, 4.28, 6.1], "O80": [9.6, 5.23, -0.3], "O81": [10.29, 5.15, 3.21], "O82": [9.19, 2.9, 4.52], "O83": [7.48, 9.91, 1.35], "O84": [4.47, 4.18, 2.79], "O85": [6.51, 6.32, 10.75], "O86": [10.36, 9.87, 9.31], "O87": [1.48, 6.78, 8.87], "O88": [7.29, 10.44, 10.52], "O89": [0.49, 1.96, 10.84], "O90": [1.66, 9.57, 5.23], "O91": [8.7, 2.83, 9.94], "O92": [10.01, 1.5, 6.92], "O93": [2.48, 7.03, 11.57], "O94": [4.65, 10.42, 1.75], "O95": [8.7, 7.77, 9.56], "O96": [3.88, 4.6, 8.82], "O97": [0.07, 7.25, 6.17], "O98": [4.83, 4.97, 5.63], "O99": [0.63, 4.86, 10.64], "O100": [8.22, 4.0, 6.88], "O101": [8.39, 7.03, 1.53], "O102": [3.68, 6.97, 4.21], "O103": [1.99, 5.31, 6.94], "O104": [1.78, 2.51, 6.96], "P105": [10.61, 8.47, 3.05]}}, "gap_in_hse06_ev": 5.2, "gap_in_r2scan_ev": 4.15, "levels": [{"charges": "+1/0", "above_valence_edge_in_hse06_ev": 3.71, "below_conduction_edge_in_hse06_ev": 1.49, "above_valence_edge_in_r2scan_ev": 2.82}, {"charges": "0/−1", "above_valence_edge_in_hse06_ev": 2.65, "below_conduction_edge_in_hse06_ev": 2.56, "above_valence_edge_in_r2scan_ev": 1.93}, {"charges": "+1/−1", "above_valence_edge_in_hse06_ev": 3.18, "below_conduction_edge_in_hse06_ev": 2.02, "above_valence_edge_in_r2scan_ev": 2.37}], "vertical_levels": [{"from_charge": "+1", "to_charge": "0", "above_valence_edge_in_hse06_ev": 5.34, "below_conduction_edge_in_hse06_ev": -0.14, "notes_on_hse06": ["Here it lies within the conduction band."]}, {"from_charge": "0", "to_charge": "+1", "above_valence_edge_in_hse06_ev": 0.78, "below_conduction_edge_in_hse06_ev": 4.42}, {"from_charge": "0", "to_charge": "−1", "above_valence_edge_in_hse06_ev": 3.85, "below_conduction_edge_in_hse06_ev": 1.35}, {"from_charge": "−1", "to_charge": "0", "above_valence_edge_in_hse06_ev": 1.64, "below_conduction_edge_in_hse06_ev": 3.56}], "u_by_charge_in_hse06_ev": {"0": -1.06}, "states_in_hse06": [{"charge": "+1", "unpaired_electrons": 0, "carriers": "on or beside the defect", "lowest_of_the_charges_tried_at_fermi_levels": "below 3.18 eV", "formation_energy_in_r2scan_ev": 3.98, "correction_included_in_hse06_ev": 0.17, "bonds_of_the_added_P": "O at 1.73, Al at 2.23, La at 2.73, La at 3.25 Å", "new_bonds_between_anions": ["O75–P105 at 1.73 Å"], "unpaired_electrons_tried_in_either_method": [0, 2], "starts": {"HSE06": 2, "r²SCAN": 11}, "largest_force_ev_per_angstrom": 0.021, "relaxed_positions_of_atoms_that_moved_over_0.15_angstrom": {"Al3": [10.43, 3.27, 3.36], "Al5": [0.46, 9.05, 5.7], "Al6": [9.45, 2.99, 6.27], "Al11": [7.61, 1.87, 3.94], "Al12": [1.09, 6.48, 10.94], "Al19": [0.56, 6.52, 7.76], "La22": [3.36, 6.26, 2.07], "La30": [-0.42, 6.25, 1.79], "La31": [3.41, 9.5, 3.85], "La36": [10.35, 3.15, 11.34], "La37": [0.28, 0.84, 6.06], "La38": [0.35, 10.44, 1.96], "O43": [10.12, 6.27, 7.31], "O47": [1.6, 4.83, 1.88], "O53": [10.14, 0.12, 2.76], "O58": [7.49, 0.25, 4.55], "O60": [2.39, 4.52, 4.81], "O61": [10.32, 9.91, 5.49], "O69": [1.71, 11.3, 7.82], "O75": [1.33, 8.22, 2.65], "O77": [9.65, 0.54, 0.12], "O79": [10.79, 4.08, 5.87], "O80": [9.47, 5.03, -0.41], "O81": [10.14, 4.95, 3.15], "O82": [9.14, 2.64, 4.48], "O87": [1.59, 6.59, 9.22], "O90": [1.85, 10.05, 5.44], "O91": [8.7, 2.82, 9.79], "O92": [9.87, 1.47, 6.97], "O93": [2.51, 7.1, 11.82], "O97": [0.72, 8.16, 7.16], "O99": [0.63, 4.8, 11.02], "O101": [8.43, 6.93, 1.41], "O102": [3.52, 7.11, 4.28], "O103": [1.8, 5.52, 6.95], "O104": [1.77, 2.64, 7.11], "P105": [11.25, 8.05, 3.12]}}, {"charge": "0", "unpaired_electrons": 1, "carriers": "on or beside the defect", "formation_energy_in_r2scan_ev": 6.79, "bonds_of_the_added_P": "Al at 2.21, La at 2.78, La at 3.09, La at 3.11, La at 3.12 Å", "atoms_with_most_spin": [{"atom": "P105", "spin": 0.67}, {"atom": "O75", "spin": 0.15, "from_the_added_atom_angstrom": 2.8, "bonds": "La at 2.34, La at 2.40, La at 2.41, La at 3.15 Å"}], "unpaired_electrons_tried_in_either_method": [1], "starts": {"HSE06": 1, "r²SCAN": 13}, "largest_force_ev_per_angstrom": 0.032, "relaxed_positions_of_atoms_that_moved_over_0.15_angstrom": {"Al3": [10.42, 3.2, 3.33], "Al5": [0.38, 9.06, 5.72], "Al6": [9.45, 2.99, 6.25], "Al9": [9.43, 1.19, 1.62], "Al11": [7.62, 1.85, 3.91], "Al12": [1.08, 6.46, 10.94], "Al19": [0.56, 6.55, 7.75], "La22": [3.27, 6.39, 2.11], "La30": [-0.42, 6.23, 1.79], "La31": [3.45, 9.51, 3.82], "La36": [10.35, 3.1, 11.33], "La37": [0.29, 0.85, 6.07], "La42": [8.46, 5.4, 8.91], "O43": [10.12, 6.27, 7.29], "O45": [4.3, 4.4, 11.39], "O47": [1.53, 4.85, 1.88], "O52": [10.59, 2.51, 1.71], "O53": [10.15, -0.06, 2.63], "O58": [7.44, 0.24, 4.55], "O61": [10.29, 9.98, 5.54], "O69": [1.74, 11.31, 7.79], "O75": [1.86, 8.3, 2.47], "O77": [9.6, 0.58, 0.0], "O79": [10.77, 4.09, 5.82], "O80": [9.47, 5.01, -0.38], "O81": [10.03, 4.85, 3.06], "O82": [9.18, 2.53, 4.48], "O87": [1.57, 6.57, 9.22], "O89": [0.43, 1.9, 10.7], "O90": [1.78, 10.01, 5.37], "O91": [8.68, 2.84, 9.79], "O93": [2.52, 7.06, 11.78], "O97": [0.72, 8.21, 7.21], "O99": [0.61, 4.79, 11.02], "O100": [8.12, 4.0, 6.76], "O101": [8.39, 6.94, 1.39], "O102": [3.64, 7.11, 4.35], "O103": [1.78, 5.53, 6.94], "O104": [1.78, 2.66, 7.1], "P105": [10.87, 7.8, 3.41]}}, {"charge": "−1", "unpaired_electrons": 0, "lowest_of_the_charges_tried_at_fermi_levels": "above 3.18 eV", "formation_energy_in_r2scan_ev": 8.72, "correction_included_in_hse06_ev": 0.05, "bonds_of_the_added_P": "Al at 2.19, La at 2.75, La at 2.98, La at 3.01, La at 3.10 Å", "unpaired_electrons_tried_in_either_method": [0], "starts": {"HSE06": 1, "r²SCAN": 8}, "largest_force_ev_per_angstrom": 0.047, "relaxed_positions_of_atoms_that_moved_over_0.15_angstrom": {"Al3": [10.4, 3.19, 3.34], "Al5": [0.39, 9.01, 5.64], "Al6": [9.45, 2.99, 6.23], "Al8": [7.33, 5.86, 12.08], "Al11": [7.62, 1.83, 3.89], "Al12": [1.07, 6.47, 10.96], "Al19": [0.55, 6.57, 7.74], "La22": [3.26, 6.5, 2.14], "La29": [9.15, 5.81, 4.91], "La30": [-0.5, 6.16, 1.81], "La31": [3.58, 9.67, 3.83], "La36": [10.33, 3.09, 11.32], "La37": [0.31, 0.83, 6.04], "La38": [0.57, 10.08, 2.09], "La42": [8.45, 5.4, 8.9], "O43": [10.11, 6.29, 7.28], "O45": [4.3, 4.39, 11.35], "O46": [10.07, 9.21, 0.0], "O47": [1.52, 4.92, 1.9], "O52": [10.61, 2.52, 1.71], "O53": [10.19, -0.06, 2.62], "O58": [7.4, 0.22, 4.52], "O61": [10.32, 9.98, 5.54], "O62": [2.58, 0.48, 2.81], "O63": [4.87, 9.48, 5.76], "O64": [2.07, 10.81, 0.4], "O67": [8.09, 8.01, 5.24], "O70": [3.65, 2.04, 0.74], "O71": [6.72, 5.1, 1.21], "O74": [-0.17, 7.47, 11.62], "O75": [2.31, 8.59, 2.33], "O77": [9.59, 0.64, -0.02], "O79": [10.75, 4.11, 5.78], "O80": [9.39, 4.96, -0.41], "O81": [9.93, 4.8, 3.03], "O82": [9.19, 2.46, 4.48], "O87": [1.55, 6.58, 9.22], "O89": [0.36, 1.91, 10.61], "O90": [1.78, 10.02, 5.32], "O91": [8.68, 2.84, 9.77], "O93": [2.54, 7.04, 11.77], "O94": [4.74, 10.63, 1.6], "O97": [0.74, 8.22, 7.18], "O99": [0.59, 4.79, 11.03], "O100": [8.1, 3.97, 6.77], "O101": [8.35, 6.96, 1.32], "O102": [3.65, 7.15, 4.37], "O103": [1.77, 5.53, 6.96], "O104": [1.78, 2.67, 7.09], "P105": [10.84, 7.74, 3.39]}}]}